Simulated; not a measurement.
{"formula": "Ti5CrSb2", "space_group": "I4/mcm", "property": "plasma frequency and Fermi velocity", "method": {"name": "r²SCAN", "program": "The DFT code and BoltzTraP2 26.3.1", "known_error": "In our tests on 28 metals, its plasma frequencies missed the measured ones by 13% in the median and were mostly too high, most of all in the magnets Fe and FeSn, at 1.7 and 2.6 times the measured."}, "notes": ["BoltzTraP2 interpolated the bands from 110 irreducible k-points. The sums over the Fermi surface are at 300 K, without spin–orbit coupling. The plasma frequency is Drude's, unscreened. All electrons are taken to have one mean free path λ, which isn't calculated. Correlations that make electrons heavier are left out.", "These are the figures of the magnetic order that is given, and can change much with that order.", "The remaining notes are on the crystal's structure and ground state.", "r²SCAN puts the magnetic metals Cr, Fe and Co too low in energy beside many of their compounds, so one that has been made can seem unstable, most of all where that element is among its competing phases.", "r²SCAN can give a metal moments that are too large, or that the real one lacks, and can choose the wrong order."], "caution": "The crystal's structure or ground state is in some doubt; see the notes after the results.", "values": {"plasma_frequency_eV": 2.21, "rms_fermi_velocity_1e5_m_per_s": 2.1, "resistivity_times_mean_free_path_1e-16_ohm_m2": 23.8, "lowest_plasma_frequency_eV": 1.75, "highest_plasma_frequency_eV": 2.92, "resistivity_times_mean_free_path_along_best_axis_1e-16_ohm_m2": 13.9, "resistivity_times_mean_free_path_along_worst_axis_1e-16_ohm_m2": 37.1}, "structure": {"cell": {"a": 10.478, "c": 5.167}, "sites": [["Ti", "4b", 0, 0.5, 0.25], ["Ti", "16k", 0.0733, 0.208, 0], ["Cr", "4a", 0, 0, 0.25], ["Sb", "8h", 0.1627, 0.6627, 0]], "relaxed_in": "r²SCAN", "starting_structure": "a calculated one, made by putting other elements into a structure from the Materials Project or the Crystallography Open Database and relaxing it with the learned potential PET-OMat"}, "ground_state": {"method": "r²SCAN", "program": "dft", "energy_above_hull_meV_per_atom": 44, "magnetic_order": "antiferromagnetic"}, "notes_on_the_results": {"notes": ["The plasma frequency is 1.75 eV in the ab plane and 2.92 along c, with a root mean square of 2.21. On their own k-mesh, these sums have 0.75 states per eV and atom at the Fermi level.", "The resistivity times λ is 37.1 × 10⁻¹⁶ Ω m² in the ab plane and 13.9 along c, with a harmonic mean of 23.8.", "The remaining notes are on the crystal's structure and ground state.", "Against the structure on which the magnetic orders were first compared, the lowest one's relaxation strains the crystal by up to 1.5% and shifts atoms by up to 0.06 Å."]}, "run_times": {"this_property": ["r²SCAN single point with band energies, 3 runs (16 atoms, 320 k-points, spin-polarised): from 46 s (bands at 42 k-points) to 2.2 min (bands at 320 k-points) on 16 vCPUs (AMD EPYC), summing to 3.9 min.", "BoltzTraP2, band interpolation and Boltzmann transport, 2 runs (16 atoms, 20 bands): 5 s (42 irreducible k-points) and 6 s (110 irreducible k-points) on 4 vCPUs (AMD EPYC).", "Together these used 63 vCPU-minutes."]}}